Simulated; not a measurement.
{"formula": "Sc2Ru5B2As", "space_group": "P4/mbm", "property": "plasma frequency and Fermi velocity", "method": {"name": "r²SCAN", "program": "The DFT code and BoltzTraP2 26.3.1", "known_error": "In our tests on 28 metals, its plasma frequencies missed the measured ones by 13% in the median and were mostly too high, most of all in the magnets Fe and FeSn, at 1.7 and 2.6 times the measured."}, "notes": ["BoltzTraP2 interpolated the bands from 560 irreducible k-points. The sums over the Fermi surface are at 300 K, without spin–orbit coupling. The plasma frequency is Drude's, unscreened. All electrons are taken to have one mean free path λ, which isn't calculated. Correlations that make electrons heavier are left out."], "structure": {"cell": {"a": 9.301, "c": 3.006}, "sites": [["Sc", "4g", 0.1734, 0.6734, 0], ["Ru", "2c", 0, 0.5, 0.5], ["Ru", "8j", 0.0713, 0.2118, 0.5], ["B", "4g", 0.3768, 0.8768, 0], ["As", "2a", 0, 0, 0]], "relaxed_in": "r²SCAN", "starting_structure": "a calculated one from the Alexandria database"}, "values": {"plasma_frequency_eV": 3.74, "rms_fermi_velocity_1e5_m_per_s": 3.65, "resistivity_times_mean_free_path_1e-16_ohm_m2": 14.6, "lowest_plasma_frequency_eV": 2.65, "highest_plasma_frequency_eV": 5.29, "resistivity_times_mean_free_path_along_best_axis_1e-16_ohm_m2": 8.29, "resistivity_times_mean_free_path_along_worst_axis_1e-16_ohm_m2": 23.6}, "ground_state": {"method": "r²SCAN", "program": "dft", "energy_above_hull_meV_per_atom": 45, "magnetic_order": "none"}, "notes_on_the_results": {"notes": ["The plasma frequency is 2.65 eV in the ab plane and 5.29 along c, with a root mean square of 3.74. On their own k-mesh, these sums have 0.52 states per eV and atom at the Fermi level.", "The resistivity times λ is 23.6 × 10⁻¹⁶ Ω m² in the ab plane and 8.29 along c, with a harmonic mean of 14.6."]}, "run_times": {"this_property": ["r²SCAN single point with band energies, 7 runs (20 atoms, 162 k-points): from 10 s (bands at 45 k-points) to 1.9 min (bands at 320 k-points) on 16 vCPUs, summing to 5.0 min.", "BoltzTraP2, band interpolation and Boltzmann transport, 4 runs (20 atoms): from 3 s (12 bands, 45 irreducible k-points) to 6 s (14 bands, 560 irreducible k-points) on 4 vCPUs (AMD EPYC), summing to 15 s.", "Together these used 80 vCPU-minutes."]}}